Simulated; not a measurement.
{"formula": "AcHI", "space_group": "R-3m", "property": "relaxed structure and formation energy", "method": {"name": "r²SCAN+rVV10", "program": "dft", "known_error": "On layered crystals in our tests, it missed measured formation enthalpies by 0.08 eV per atom and volumes by 1.9% on average."}, "notes": ["A learned potential took the relaxation's first steps, and DFT finished it. No distortion of lower symmetry was looked for, except any that an order of spins or orbitals brings, so the crystal may be unstable against one.", "The values with spin–orbit coupling rest on a further run, with no atom moved. All the others leave it out.", "The hull is built from a list of measured and predicted phases of these elements, in the same method. Most of those were relaxed by a learned potential and then loosely by DFT, which in a few left the potential's cell as it was.", "The states at the Fermi level are averaged over about 0.1 eV.", "The formation energy leaves out zero-point energy, which matters with so much hydrogen.", "The formation energy is relative to fcc Ac, H₂ molecules and solid I₂.", "Our list of phases has no other structure of this formula, so none was compared.", "Actinium has no stable isotope, so this crystal is radioactive."], "structure": {"cell": {"a": 4.358, "c": 32.766}, "sites": [["Ac", "6c", 0, 0, 0.1196], ["H", "6c", 0, 0, 0.1967], ["I", "6c", 0, 0, 0.3849]], "relaxed_in": "r²SCAN+rVV10", "before_relaxation": {"source": "a calculated one from the Alexandria database", "space_group": "R-3m", "cell": {"a": 4.378, "c": 34.318}, "sites": [["Ac", "6c", 0, 0, 0.1218], ["H", "6c", 0, 0, 0.1952], ["I", "6c", 0, 0, 0.3901]]}}, "values": {"formation_energy_eV_per_atom": -1.206, "energy_above_hull_meV_per_atom": 0, "cohesive_energy_eV_per_atom": 3.75, "band_gap_eV": 0.0, "states_at_fermi_level_per_eV_per_atom": 0.13, "unenhanced_sommerfeld_coefficient_mJ_per_K2_per_mol_of_atoms": 0.31, "density_g_per_cm3": 6.56, "volume_Å3_per_atom": 29.94, "magnetic_order": "none", "formation_energy_with_spin_orbit_eV_per_atom": -1.197, "band_gap_with_spin_orbit_eV": 0.0, "states_at_fermi_level_with_spin_orbit_per_eV_per_atom": 0.14, "dimensions_of_bonding": 2, "is_polar": false, "nearest_neighbours_Å": {"Ac–H": 2.52, "Ac–I": 3.36}, "neighbours": {"Ac": "4 H (1 at 2.52 and 3 at 2.58 Å) and 3 I at 3.36 Å", "H": "4 Ac (1 at 2.52 and 3 at 2.58 Å)", "I": "3 Ac at 3.36 Å"}, "shortest_distances_of_other_pairs_Å": {"Ac–Ac": 3.98}, "lowest_mixture_of_other_formulas": [{"formula": "AcHI2", "space_group": "R3m", "share_of_atoms": 0.667, "formation_energy_eV_per_atom": -1.533, "structure_is_from": "Alexandria"}, {"formula": "AcH2", "space_group": "Fm-3m", "share_of_atoms": 0.25, "formation_energy_eV_per_atom": -0.705, "structure_is_from": "the Materials Project"}, {"formula": "Ac", "space_group": "P6_3/mmc", "share_of_atoms": 0.083, "formation_energy_eV_per_atom": -0.018, "lies_below_the_elements_reference": true, "structure_is_from": "the Materials Project"}], "energy_above_that_mixture_meV_per_atom": -6}, "notes_on_the_results": {"notes": ["Through its 4 H and 3 I, Ac shares edges with 9 Ac.", "The strongest bonds, judged by their lengths, form layers, and the shortest contact between those is I–I at 4.21 Å.", "The relaxed crystal is itself among the listed phases, one from Alexandria.", "No lower state came from starting with parallel spins.", "It has no gap, as the valence and conduction bands overlap, by at least 0.48 eV.", "With spin–orbit coupling it has no gap, as the valence and conduction bands overlap by at least 0.39 eV. Without it there is none, as they overlap by at least 0.48 eV. The two overlaps come from different k-points, so a change in them needn't all be the coupling's."]}, "run_times": {"relaxation_and_ground_state": ["The learned potential PET-MAD, first guess at the structure, which DFT may not use (6 atoms): 13 s on 4 vCPUs (AMD EPYC).", "r²SCAN+rVV10 single point, 4 runs (6 atoms): from 16 s (242 k-points, light settings) to 62 s (64 k-points, spin-polarised) on 4 vCPUs (Intel Xeon), summing to 2.9 min.", "r²SCAN+rVV10 relaxation, 2 runs (6 atoms): 32 s (578 k-points, 5 steps) and 88 s (338 k-points, 11 steps) on 16 vCPUs (Intel Xeon).", "r²SCAN+rVV10 single point with band energies, 2 runs (6 atoms, 338 k-points): 17 s (bands at 144 k-points) and 43 s (bands at 525 k-points) on 16 vCPUs (Intel Xeon).", "r²SCAN+rVV10 single point with band energies (6 atoms, 338 k-points, bands at 26 k-points): 39 s on 4 vCPUs (Intel Xeon).", "r²SCAN+rVV10 single point with density of states (6 atoms, 98 k-points, 784-point k-mesh for the density of states): 36 s on 4 vCPUs (Intel Xeon).", "r²SCAN+rVV10+SOC single point with density of states (6 atoms, 98 k-points, 784-point k-mesh for the density of states): 63 s on 16 vCPUs (Intel Xeon).", "r²SCAN+rVV10+SOC single point with band energies (6 atoms, 98 k-points, bands at 10 k-points): 27 s on 16 vCPUs (Intel Xeon).", "Together these used 89 vCPU-minutes."]}}